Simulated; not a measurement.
{"formula": "Ti3Nb3Ge4", "space_group": "Amm2", "property": "optical response and colour of a metal", "method": {"name": "r²SCAN", "program": "dft", "known_error": "In our tests on 21 metals, its reflectance near 633 nm missed the measured one by 4 percentage points in the median, but by 19 to 28 in copper, TiN and AuAl₂, and in an earlier test by 38 in VN."}, "notes": ["The spectrum is that of independent particles, without local fields or spin–orbit coupling. The free electrons' damping isn't calculated, but taken as 0.1 eV. The transitions between bands are smeared by 0.1 eV, and their lifetimes, which would smooth peaks and dips, are left out.", "A reflectance is a flat surface's at normal incidence, and the colour is that of its mirror reflection in daylight. They and ε are means over polarisations. The film is free-standing and has that mean ε, and the sunlight is AM1.5G. The sphere is far smaller than the wavelength, and a value for a range is a mean over photon energy.", "The lowest plasmon is taken as the first energy at which ε₁ rises through zero with an ε₂ under 2, or under 5 if that zero is sharp. The strongest peak of energy loss can lie far higher. Over 8 eV ε₁ often grazes zero, so the plasmon can be many eV wide, and another zero could have counted. Its energy hasn't been tested against measurement."], "structure": {"cell": {"a": 3.511, "b": 9.609, "c": 9.666}, "sites": [["Ti", "2a", 0, 0, 0], ["Ti", "4d", 0, 0.1701, 0.3301], ["Nb", "2a", 0, 0, 0.6593], ["Nb", "4e", 0.5, 0.2493, 0.581], ["Ge", "2b", 0.5, 0, 0.1978], ["Ge", "2b", 0.5, 0, 0.4567], ["Ge", "4e", 0.5, 0.1325, 0.8333]], "relaxed_in": "r²SCAN", "starting_structure": "a guess, made by putting other elements into another crystal's structure, and relaxing or resizing it with learned potentials"}, "values": {"unscreened_plasma_energy_of_free_electrons_eV": 2.83, "least_unscreened_plasma_energy_over_polarisations_eV": 2.68, "polarisation_of_plasmon_and_onset": "along a", "lowest_plasmon_eV": 19.17, "interband_onset_eV": null, "reflectance_percent": {"450 nm": 48, "550 nm": 50, "633 nm": 50, "650 nm": 51}, "permittivity_at_633_nm": {"ε1": 4.0, "ε2": 19}, "interband_ε2": {"0.5 eV": 65, "0.75 eV": 51, "1 eV": 38, "1.25 eV": 30, "1.5 eV": 25, "2 eV": 19, "3 eV": 15, "5 eV": 11}, "colour_CIELAB": {"L*": 76, "a*": 1, "b*": 2, "C*": 2}, "sunlight_absorbed_by_an_opaque_piece_percent": 45, "daylight_through_a_10_nm_film_percent": 24, "width_of_hyperbolic_range_eV": 0.0, "absorption_of_a_small_sphere_in_water_um2_per_um3": {"400 to 700 nm": 13, "700 to 1350 nm": 5.1}, "mean_interband_ε2_from_800_to_2500_nm": 40}, "ground_state": {"method": "r²SCAN", "program": "dft", "energy_above_hull_meV_per_atom": 22, "magnetic_order": "none"}, "notes_on_the_results": {"notes": ["The free electrons' plasma energy is 2.83 eV (3.0 along a, 2.8 along b and 2.7 along c). The plasmon is given for light polarised along a, where the crystal conducts best. That polarisation's ε₁ first rises through zero at 0.66 eV, but with an ε₂ of 44 that is too damped to count as a plasmon. The lowest zero that is sharp, or has little loss, is the plasmon at 19.17 eV.", "Up to 8 eV, the mean ε₂ of the transitions between bands has a local peak of 13 at 5.9 eV. For light polarised along a, the ε₂ of the transitions between bands is already over 1 at 0.3 eV, the lowest energy that is looked at, so no onset is given. A clear window, in which it stays under 1 just above the plasmon, is looked for only where the plasmon lies under 5 eV.", "At 633 nm, depending on the polarisation, it reflects 49% along a, 51% along b and 51% along c, a contrast of 2 points.", "The absorption of a small sphere of it in water has no strong, clear peak between 0.5 and 5 eV, but rises to 42 μm² per μm³ by 5 eV. The sphere's plasmon needs ε₁ near −3.5 and a small ε₂.", "From 0.76 eV to 1.76 eV, ε₁ is negative for one polarisation and positive for another, and that is the widest of several such stretches. But to count as hyperbolic it has to be larger in size than ε₂ in both, and no such range is 0.05 eV wide. Within that stretch it comes nearest at 1.12 eV, where ε is 4.2 + 29i along a, −2.5 + 37i along b and −1.6 + 39i along c."]}, "run_times": {"this_property": ["r²SCAN single point with independent-particle optics (10 atoms, 350 k-points, 175-point k-mesh for the optics, 148 bands, k·p interpolation between the k-points): 1.9 min on 4 vCPUs (AMD EPYC)."]}}